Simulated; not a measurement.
{"formula": "C4H8BF4N5", "space_group": "P-1", "property": "Bader charges", "method": {"name": "r²SCAN+rVV10, with Bader's analysis of the density", "program": "our DFT code", "known_error": "In our tests on over 100 crystals, our DFT code's and VASP's mean charges of an element differed by 0.01 e in the median, and by about 0.3 e at most, in perchlorates, where our DFT code's match a calculation with all the electrons."}, "notes": ["Sites are numbered by element in the order of the structure's list, and are given only where an element's atoms differ by 0.05 e or more.", "A Bader charge is not an oxidation state: in a salt it's usually smaller, and in an alloy it also counts how the atoms share the space.", "Our own script averages the atoms' charges, and gives any maximum of the density on a bond between two like atoms of a non-metal or metalloid to those atoms.", "The remaining notes are on the crystal's structure and ground state.", "In a crystal of molecules, the gap in r²SCAN+rVV10 was typically 35 to 45% narrower than by G₀W₀ in our tests."], "values": {"mean_charges_e": {"C": 1.17, "H": 0.35, "B": 2.52, "N": -1.32, "F": -0.86}, "charges_of_unlike_sites_e": {"C1": 1.77, "C2": 1.22, "C3": 0.0, "C4": 1.69, "H1": 0.07, "H2": 0.53, "H3": 0.52, "H4": 0.1, "H5": 0.07, "H6": 0.51, "H7": 0.5, "H8": 0.51, "N1": -1.36, "N2": -1.28, "N3": -1.32, "N4": -1.29, "N5": -1.33}, "mean_basin_volumes_Å3": {"C": 6.1, "H": 4.1, "B": 1.0, "N": 15.6, "F": 15.8}}, "structure": {"cell": {"a": 6.703, "b": 8.257, "c": 8.269, "alpha": 62.7, "beta": 84.5, "gamma": 81.68}, "sites": [["C", "2i", 0.0175, 0.282, 0.4325], ["C", "2i", 0.1316, 0.8325, 0.7356], ["C", "2i", 0.1213, 0.8619, 0.8998], ["C", "2i", 0.2677, 0.8566, 0.4638], ["H", "2i", -0.0349, 0.8912, 0.9375], ["H", "2i", 0.12, 0.3081, 0.1768], ["H", "2i", 0.1723, 0.3759, 0.5618], ["H", "2i", 0.1863, 0.7374, 1.0137], ["H", "2i", 0.2068, 0.9737, 0.8755], ["H", "2i", 0.2765, 0.4089, 0.349], ["H", "2i", 0.4198, 0.8923, 0.2278], ["H", "2i", 0.5213, 0.9814, 0.3552], ["B", "2i", 0.3536, 0.3681, 0.8705], ["N", "2i", 0.0138, 0.2572, 0.2798], ["N", "2i", 0.124, 0.7749, 0.4371], ["N", "2i", 0.1676, 0.3607, 0.4473], ["N", "2i", 0.2735, 0.8918, 0.6103], ["N", "2i", 0.4135, 0.9146, 0.3389], ["F", "2i", 0.1802, 0.366, 0.7884], ["F", "2i", 0.2919, 0.4253, 1.0064], ["F", "2i", 0.4552, 0.1911, 0.9506], ["F", "2i", 0.5235, 0.5099, 0.2606]], "relaxed_in": "r²SCAN+rVV10", "starting_structure": "a measured one from the Crystallography Open Database"}, "ground_state": {"method": "r²SCAN+rVV10", "program": "our DFT code", "energy_above_hull_meV_per_atom": 63, "magnetic_order": "none"}, "notes_on_the_results": {"notes": ["The remaining notes are on the crystal's structure and ground state.", "Its volume ends 9% smaller than in the measured structure from which it began. The calculation leaves out thermal and zero-point expansion."]}, "run_times": {"this_property": ["Our DFT code, r²SCAN+rVV10 single point with Bader charges (44 atoms, 120 k-points): 49 s on 16 vCPUs (Intel Xeon)."]}}